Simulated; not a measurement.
{"formula": "Tl2SnF4", "space_group": "P2_1/m", "property": "Bader charges", "method": {"name": "r²SCAN, with Bader's analysis of the density", "program": "our DFT code", "known_error": "In our tests on over 100 crystals, our DFT code's and VASP's mean charges of an element differed by 0.01 e in the median, and by about 0.3 e at most, in perchlorates, where our DFT code's match a calculation with all the electrons."}, "notes": ["A Bader charge is not an oxidation state: in a salt it's usually smaller, and in an alloy it also counts how the atoms share the space.", "Our own script averages the atoms' charges, and gives any maximum of the density on a bond between two like atoms of a non-metal or metalloid to those atoms.", "The values leave out spin–orbit coupling.", "The remaining notes are on the crystal's structure and ground state.", "Without spin–orbit coupling, the gap in r²SCAN of a halide of Tl or Pb is typically about 10% too narrow."], "structure": {"cell": {"a": 6.515, "b": 6.106, "c": 7.936, "beta": 115.44}, "sites": [["Tl", "2e", 0.1066, 0.25, 0.1611], ["Tl", "2e", 0.7581, 0.25, 0.5137], ["Sn", "2e", 0.3958, 0.25, 0.8444], ["F", "2e", 0.3387, 0.25, 0.571], ["F", "2e", 0.7602, 0.25, 0.8512], ["F", "4f", 0.1294, 0.0136, 0.74]], "relaxed_in": "r²SCAN", "starting_structure": "a calculated one from the Alexandria database"}, "values": {"mean_charges_e": {"Tl": 0.85, "Sn": 1.53, "F": -0.8}, "mean_basin_volumes_Å3": {"Tl": 29.1, "Sn": 24.1, "F": 15.0}}, "ground_state": {"method": "r²SCAN", "program": "our DFT code", "energy_above_hull_meV_per_atom": 43, "magnetic_order": "none"}, "run_times": {"this_property": ["Our DFT code, r²SCAN single point with Bader charges (14 atoms, 150 k-points): 4 s on 16 vCPUs (AMD EPYC)."]}}